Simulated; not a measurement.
{"formula": "BaCdB2O5", "space_group": "C2", "property": "band gap", "method": {"name": "HSE06, without phonons or spin–orbit coupling, but for the values that name the coupling", "program": "dft", "known_error": "In our tests on crystals other than halides to which it gave 4 to 6 eV, HSE06 missed 14 measured band gaps by 0.4 eV on average, nearly always too narrow, and 28 edges of absorption by as much, either way."}, "notes": ["HSE06's band edges were sought on its k-mesh, at points where the ground state's bands lie at or near their edges, and where its own levels pointed to a narrower gap. So a place that symmetry doesn't fix is usually taken from those bands, and is only rough.", "Coordinates of k are in the reciprocal axes of the conventional cell."], "caution": "The crystal's structure or ground state is in some doubt; see the notes after the results.", "values": {"band_gap_eV": 4.54, "gap_type": "indirect", "valence_top_at": "near k = (0.33, 0, −0.48)", "conduction_bottom_at": "Γ", "least_direct_gap_eV": 4.91, "least_direct_gap_at": "Γ", "band_gap_with_spin_orbit_eV": 4.53}, "structure": {"cell": {"a": 6.665, "b": 9.419, "c": 3.975, "beta": 93.66}, "sites": [["Ba", "2a", 0, 0, 0], ["Cd", "2b", 0, 0.399, 0.5], ["B", "4c", 0.1733, 0.699, 0.3747], ["O", "2b", 0, 0.7627, 0.5], ["O", "4c", 0.2143, 0.2816, 0.8236], ["O", "4c", 0.228, 0.5637, 0.4553]], "relaxed_in": "r²SCAN", "starting_structure": "a calculated one, made by putting other elements into a structure from the Materials Project or the Crystallography Open Database and relaxing it with the learned potential PET-OMat"}, "ground_state": {"method": "r²SCAN", "program": "dft", "energy_above_hull_meV_per_atom": 26, "band_gap_eV": 3.38, "magnetic_order": "none"}, "notes_on_the_results": {"notes": ["The gap with spin–orbit coupling is HSE06's, less the 0.01 eV that the coupling takes from the gap in r²SCAN on this structure.", "The remaining notes are on the crystal's structure and ground state.", "Another structure of this formula, one built by analogy with a form of SrCdB₂O₅, in space group C2/c, lies 24 meV per atom below the crystal."]}, "run_times": {"this_property": ["HSE06 single point with band energies (9 atoms, 54 k-points, bands at 5 k-points): 12 s on 16 vCPUs (AMD EPYC).", "r²SCAN+SOC single point with band energies (9 atoms, 72 k-points, with a search for the band edges over many further k-points): 15 s on 16 vCPUs (Intel Xeon).", "Together these used 7.2 vCPU-minutes.", "Of these, the runs added for a study of the band edges with spin–orbit coupling (methods run: r²SCAN+SOC) used 4.0 vCPU-minutes.", "A calculation may also rest on runs that weren't added for it."]}}